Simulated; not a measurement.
{"formula": "Y6IrAg5", "space_group": "Cmmm", "property": "Mössbauer parameters", "of": {"nucleus": "193Ir"}, "method": {"name": "r²SCAN", "program": "dft", "known_error": "These runs use's own PAW data, which differ from the ground state's."}, "notes": ["Spin–orbit coupling is left out, which can move the gradients at and beside Ir. In our tests it moved some heavy elements' by next to nothing, and Bi's in Bi₂Se₃ by over half."], "structure": {"cell": {"a": 5.053, "b": 15.205, "c": 7.214}, "sites": [["Y", "4k", 0, 0, 0.2349], ["Y", "8n", 0, 0.3411, 0.2432], ["Ir", "2b", 0.5, 0, 0], ["Ag", "2c", 0.5, 0, 0.5], ["Ag", "4i", 0, 0.1758, 0], ["Ag", "4j", 0, 0.1665, 0.5]], "relaxed_in": "r²SCAN", "starting_structure": "a calculated one from the Alexandria database"}, "values": {"sites": {"Ir": {"isomer_shift_mm_per_s": 1.94, "quadrupole_splitting_mm_per_s": -0.48, "Vzz_1e21_V_per_m2": -3.13, "asymmetry": 0.07, "Vzz_axis": "along a"}}}, "ground_state": {"method": "r²SCAN", "program": "dft", "energy_above_hull_meV_per_atom": 1, "magnetic_order": "none"}, "notes_on_the_results": {"notes": ["The parameters are for atoms at rest. Velocities are for the γ ray of 73 keV. The splitting has the sign of eQVzz, for the ground level's tabulated quadrupole moment Q of +751 mb (Stone, IAEA, INDC(NDS)-0833, 2021).", "At Ir, a coarser mesh of k-points changes the quadrupole splitting by 0.12 mm/s.", "By Löwdin's projections in the DFT code, Ir's d orbitals hold 8.14 electrons, and dxy + dx²−y² − (dxz + dyz)/2 − dz² is −0.01, with z along the axis of Vzz. These counts move charge from anions to cations, so they compare only between sites with like neighbours, and to about 0.03 electron. A positive imbalance makes Vzz more positive, but uneven p orbitals, which aren't counted, often outweigh it.", "The isomer shift is against Ir metal, from the density at the nucleus by a straight line that is fitted to the measured shifts of 7 sites. So few sites make the known error itself unsure, and five of them are complex ions, which we calculated in salts of our own choice."]}, "run_times": {"this_property": ["r²SCAN single point with electric field gradients (12 atoms, 648 k-points): 2.3 min on 4 vCPUs (Intel Xeon).", "r²SCAN single point with electric field gradients on a coarser k-mesh as a check (12 atoms, 320 k-points): 44 s on 4 vCPUs (Intel Xeon).", "r²SCAN single point (12 atoms, 320 k-points): 12 s on 16 vCPUs (AMD EPYC).", "Together these used 15 vCPU-minutes."]}}